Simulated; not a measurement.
{"formula": "BiSbTe3", "space_group": "P2/m", "property": "point defect", "of": {"defect": "Te on Bi's site"}, "method": {"name": "HSE06 supercell at one k-point, with the atoms relaxed from where r²SCAN+rVV10 left them after a search in PBEsol, and corrected for its size, with r²SCAN+rVV10's changes of energy in a larger supercell of 100 atoms", "program": "VASP 6.6.1, with our DFT code for the band gap and the permittivities, and pydefect 0.10.1 for the correction", "known_error": "This sort of defect wasn't checked systematically, but donors' levels deeper than 0.1 eV were 0.3 eV from measured ones on average, and anion vacancies' 0.5 eV; those tests had no larger supercell and no relaxation in the hybrid."}, "notes": ["The remaining notes are on the crystal's structure and ground state.", "The ground state's two gaps alone don't show whether spin–orbit coupling has inverted the bands.", "Without spin–orbit coupling, the gap in r²SCAN+rVV10 of a compound of Pb, Bi or Po can be far wider than the real one, as it is in PbTe and Bi₂Te₃.", "With spin–orbit coupling a gap in r²SCAN+rVV10 is usually too narrow, unless the bands are inverted, so it needn't be nearer the real one than the gap without."], "caution": "Some of these results are doubtful; see the notes after them.", "values": {"host_band_gap_eV": 0.64, "stable_charges": [1, -1], "transition_levels": [{"charges": "+1/-1", "above_valence_band_eV": 0.36, "below_conduction_band_eV": 0.28}]}, "structure": {"cell": {"a": 7.521, "b": 4.338, "c": 10.715, "beta": 103.49}, "sites": [["Bi", "2m", 0.3964, 0, 0.1946], ["Sb", "2n", 0.1015, 0.5, 0.8087], ["Te", "1a", 0, 0, 0], ["Te", "1e", 0.5, 0.5, 0], ["Te", "2m", 0.207, 0, 0.6467], ["Te", "2n", 0.2762, 0.5, 0.3593]], "relaxed_in": "r²SCAN+rVV10", "starting_structure": "an ordered model of a disordered alloy, made by putting other elements into a structure from the Materials Project or the Crystallography Open Database and relaxing it with the learned potential PET-OMat"}, "ground_state": {"method": "r²SCAN+rVV10", "program": "our DFT code", "energy_above_hull_meV_per_atom": 0, "magnetic_order": "none"}, "notes_on_the_results": {"notes": ["Charges from +1 to −1 were calculated, in a supercell of 50 atoms whose images lie 11.5 Å apart. There, at one mean-value k-point, away from Γ, VASP relaxed 17 defect structures with PBEsol, and then, with r²SCAN+rVV10, the best at each charge that the defect held. A relaxation stops, often at its first step in the second functional, once it is predicted to gain under 4 meV more in the first or 8 meV in the second, and that gain is counted. One that runs out of steps may have up to 50 meV left. The size correction (after Kumagai and Oba) uses a static permittivity of 23 to 154 by axis, from our DFT code's perturbation theory with r²SCAN. That functional gives this crystal a direct gap of only 0.49 eV, so the permittivity is a rough one, from a coarse k-mesh that avoids the points of high symmetry.", "VASP then relaxed the perfect cell and three of the defect's structures in HSE06, on the same lattice but without dispersion forces. The perfect cell's atoms moved by up to 0.06 Å, which gained 0.09 eV, and the defect's structures were given the same moves beforehand. The valence-band top is the perfect cell's highest level, moved by r²SCAN's step from its k-point to the true top. The gap of 0.64 eV is HSE06's by our DFT code on r²SCAN's structure, plus the 0.01 eV by which relaxing widened it at the cell's k-point. These values leave out spin–orbit coupling, which narrows the ground state's gap by 0.37 eV.", "With r²SCAN+rVV10, VASP also relaxed the states that are stable or nearly so in a larger supercell, of 100 atoms whose images lie 15.1 Å apart, and corrected them likewise. That changed their energies by +0.02 eV at +1, +0.04 eV at 0 and +0.06 eV at −1. HSE06 wasn't run in that cell, and its energies at those charges are given the same changes.", "As the Fermi level rises through the gap, the defect's charge goes from +1 to −1. (+1/−1) lies 0.36 eV above the valence-band top and 0.28 eV below the conduction-band bottom. It takes more than one electron at once (negative U), and there the charge 0 lies 0.12 eV higher.", "Counting from the valence-band top, the study from r²SCAN+rVV10's energies, in HSE06's gap of 0.63 eV on r²SCAN's structure, has (+1/−1) at 0.36 eV.", "At a charge of +1, it has 6 Te at 2.91 to 3.14 Å, where Bi had 6 Te at 3.05 to 3.21 Å. At a charge of −1, it has 3 Te at 2.85 to 2.96 Å, where Bi had 6 Te at 3.05 to 3.21 Å, and lies 1.4 Å off the site.", "The defect's own relaxation in HSE06 gained 0.02 eV at +1, 0.03 eV at 0 and 0.02 eV at −1.", "The following capture's numbers are only for information, and aren't settled, since one of its two states isn't counted as stable. At a charge of 0 the defect can capture an electron from the conduction-band bottom, which frees 0.40 eV. The atoms then move, by 17.8 amu^½ Å in mass-weighted distance, and give 0.33 eV to phonons, so the emission peaks at 0.07 eV. Of that relaxation, 0.04 eV is the correction for the cell's size, mostly for the ions' polarisation beyond it. The motion and its forces are only those within the cell. By the forces that set off that motion, the phonons' mean energy is 9 meV, and so the Huang–Rhys factor is 36. That makes the band 0.13 eV wide at half its height in the cold, and 0.31 eV at 300 K. The two states' parabolas cross 0.00 eV up, which is the classical barrier to capture without light. Any error in HSE06's gap passes into these energies. This capture is at the level (0/−1), 0.25 eV above the valence-band top and 0.40 eV below the conduction-band bottom. That isn't among the levels above, since the state at a charge of 0 misses being stable by 0.12 eV where it comes nearest. In that state, with one unpaired electron and 57% of the atoms' spin on two Te, it has 6 Te at 2.85 to 3.30 Å, where Bi had 6 Te at 3.05 to 3.21 Å.", "Places off the site weren't searched at a charge of +1, and so small an ion may lie lower at one. Only the nearest neighbours are listed, so longer bonds may be left out."]}, "run_times": {"this_property": ["Our DFT code, r²SCAN single point, 2 runs (10 atoms): 9 s (30 k-points) and 19 s (120 k-points) on 4 vCPUs (AMD EPYC).", "Our DFT code, r²SCAN single point with band energies (10 atoms, 72 k-points, bands at 124 k-points): 15 s on 16 vCPUs (AMD EPYC).", "Our DFT code, r²SCAN single point with band energies, 3 runs (10 atoms): from 14 s (70 k-points, bands at 4 k-points) to 20 s (72 k-points, bands at 33 k-points) on 4 vCPUs (AMD EPYC), summing to 49 s.", "Our DFT code, HSE06 single point with band energies (10 atoms, 50 k-points, bands at 7 k-points): 4.8 min on 16 vCPUs (AMD EPYC).", "Our DFT code, r²SCAN DFPT permittivity and Born charges with their ground state (10 atoms, 30 k-points): 2.0 min on 16 vCPUs (AMD EPYC).", "Our DFT code, r²SCAN DFPT Γ-point phonons with their ground state (10 atoms, 30 k-points): 6.3 min on 16 vCPUs (AMD EPYC).", "pydefect, finite-size charge corrections, 21 runs: 2 to 4 s each on 4 vCPUs, summing to 61 s.", "Its runs, timed or not, include those on the perfect crystal, and the semilocal search for the defect's structures."]}}